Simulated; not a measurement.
{"series": "SiH3* → SiH2* + H* on CsCl-type RuSi(110)", "what_changes": "the layer that covers the face", "about": "These values are gathered from the members' own records, and the series may have further members that aren't given here. A pair of members is compared in the methods that have both. The methods disagree on it if two put it in opposite orders, each by more than any stated margin, and it's otherwise too close to tell if one is within that margin. Signs are counted likewise. A percentage is null where the mean size is within the margin. Agreement between methods doesn't show that they're right.", "quantities": [{"quantity": "the top above the reactants, in eV", "methods_and_checks": ["Plane-wave PAW DFT. rev-vdW-DF2 made the structures and vibrations, from starts that learned potentials proposed, and r²SCAN+rVV10, optB88-vdW and RPBE are single points on those structures. optB88-vdW is close kin to rev-vdW-DF2, so their agreement shows little. RPBE has no dispersion, so it binds large fragments too weakly, to the slab and to each other. A star marks what is adsorbed. Energies are electronic, with no zero-point energy unless they say so. PET-MAD ran with D3 dispersion. A covered cell keeps its whole layer, and no barrier to getting through that is counted. Against 15 barriers of small molecules on Ru, Rh, Ir and NiAl, derived from measurements (three are those of functionals that match molecular beams, one of them RPBE), the mean absolute error was 0.41 eV (46% of the mean size) in rev-vdW-DF2, 0.50 (55%) in r²SCAN+rVV10, 0.35 (39%) in optB88-vdW and 0.16 (18%) in RPBE. On average rev-vdW-DF2 put the 7 from the gas 0.56 eV (77%) too low, the 5 splittings on the surface 0.29 eV (31%) too low and the 3 recombinations 0.28 eV (22%) too high. In rev-vdW-DF2, 29 differences between them of over 0.2 eV (0.87 on average) were 58% off, and 86% had the right sign. So rev-vdW-DF2 missed our pass mark (0.2 eV and 25%, with differences under 50% off and 85% right in sign). RPBE met it. Trends between faces are barely tested. No measured case had a halogen, a precursor or a large ligand, or was on Mo or a silicide. That check is of clean faces. Among spectators only two values were checked, water's binding among O on Ru and CO's barrier to burning among O on Rh (with 0.44 of a layer, against the measured 0.5), and the mean absolute error was 0.18 eV (20% of the mean size) in rev-vdW-DF2, 0.33 (37%) in r²SCAN+rVV10, 0.18 (21%) in optB88-vdW and 0.27 (30%) in RPBE. These are too few for a pass."], "members": [{"member": "none", "rev-vdW-DF2": 0.61, "r²SCAN+rVV10": 0.72, "optB88-vdW": 0.64, "RPBE": 0.67}, {"member": "Si*, 14 in the cell, or 14.4 a nm²", "note": "Its own record lists doubts.", "rev-vdW-DF2": 0.88, "r²SCAN+rVV10": 0.83, "optB88-vdW": 0.97, "RPBE": 1.16}], "agreement": {"margin": 0.05, "all methods but RPBE": {"on_each_member's_sign": {"agree": 2, "disagree": 0}, "on_each_pair's_order": {"agree": 1, "disagree": 0}}, "all methods": {"on_each_member's_sign": {"agree": 2, "disagree": 0}, "on_each_pair's_order": {"agree": 1, "disagree": 0}}, "r²SCAN+rVV10 against rev-vdW-DF2": {"on_each_member's_sign": {"agree": 2, "disagree": 0}, "on_each_pair's_order": {"agree": 1, "disagree": 0}, "mean_difference": 0.03, "mean_absolute_difference_as_percent_of_the_mean_size": 10.7, "mean_absolute_difference_in_changes_between_members_as_percent_of_their_mean_size": 59.3}, "optB88-vdW against rev-vdW-DF2": {"on_each_member's_sign": {"agree": 2, "disagree": 0}, "on_each_pair's_order": {"agree": 1, "disagree": 0}, "mean_difference": 0.06, "mean_absolute_difference_as_percent_of_the_mean_size": 8.1, "mean_absolute_difference_in_changes_between_members_as_percent_of_their_mean_size": 22.2}, "RPBE against rev-vdW-DF2": {"on_each_member's_sign": {"agree": 2, "disagree": 0}, "on_each_pair's_order": {"agree": 1, "disagree": 0}, "mean_difference": 0.17, "mean_absolute_difference_as_percent_of_the_mean_size": 22.8, "mean_absolute_difference_in_changes_between_members_as_percent_of_their_mean_size": 81.5}}}]}